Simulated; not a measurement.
{"formula": "Y2FeIr3", "space_group": "R-3m", "property": "relaxed structure and formation energy", "method": {"name": "r²SCAN", "program": "dft", "known_error": "On magnetic metals in our tests, it missed measured formation enthalpies by 0.08 eV per atom and volumes by 2% on average. Its competing phases and elements may have used one too. Put on one zero, their energies agreed within 0.13 meV per atom in nine of ten, but about one magnetic run in fifty ended in another state."}, "notes": ["A learned potential took the relaxation's first steps, and DFT finished it. No distortion of lower symmetry was looked for, except any that an order of spins or orbitals brings, so the crystal may be unstable against one.", "The values with spin–orbit coupling rest on a further run, with no atom moved and the spins started along c. All the others leave it out.", "The hull is built from a list of measured and predicted phases of these elements, in the same method. Most of those were relaxed by a learned potential and then loosely by DFT, which in a few left the potential's cell as it was.", "In our tests the cohesive energies of 22 transition metals missed by 0.4 eV per atom on average, and a compound carries its elements' errors in proportion.", "The states at the Fermi level are averaged over about 0.1 eV.", "The formation energy is relative to hcp Y (ferromagnetic in r²SCAN, unlike the real metal; the moments lower that metal by about 40 meV per Y atom), ferromagnetic bcc Fe and fcc Ir.", "r²SCAN puts the magnetic metals Cr, Fe and Co too low in energy beside many of their compounds, so one that has been made can seem unstable, most of all where that element is among its competing phases. In our tests, the formation energies of CoSb, Co₂P, Zr₂Co, HfCo₂, FeGe, FeSi and Cr₃Si lay about 0.1 to 0.2 eV per atom above measured ones, but those of Pt's alloys with Cr or Fe (CrPt₃, FePt, FePt₃ and Fe₃Pt) lay about as far below.", "r²SCAN can give a metal moments that are too large, or that the real one lacks, and can choose the wrong order."], "caution": "Some of these results are doubtful; see the notes after them.", "structure": {"cell": {"a": 5.479, "c": 12.118}, "sites": [["Y", "6c", 0, 0, 0.3732], ["Fe", "3a", 0, 0, 0], ["Ir", "9d", 0.5, 0, 0.5]], "relaxed_in": "r²SCAN", "before_relaxation": {"source": "a guess, made by putting other elements into another crystal's structure, and relaxing or resizing it with learned potentials", "space_group": "R-3m", "cell": {"a": 5.467, "c": 12.127}, "sites": [["Y", "6c", 0, 0, 0.3733], ["Fe", "3a", 0, 0, 0], ["Ir", "9d", 0.5, 0, 0.5]]}}, "values": {"formation_energy_eV_per_atom": -0.772, "energy_above_hull_meV_per_atom": 0, "cohesive_energy_eV_per_atom": 6.49, "band_gap_eV": 0.0, "states_at_fermi_level_per_eV_per_atom": 0.49, "unenhanced_sommerfeld_coefficient_mJ_per_K2_per_mol_of_atoms": 1.16, "density_g_per_cm3": 12.81, "volume_Å3_per_atom": 17.5, "magnetic_order": "antiferromagnetic", "kind_of_order_is_decided_in_this_method": true, "net_moment_μB_per_formula_unit": 0.0, "formation_energy_with_spin_orbit_eV_per_atom": -0.773, "band_gap_with_spin_orbit_eV": 0.0, "states_at_fermi_level_with_spin_orbit_per_eV_per_atom": 0.55, "dimensions_of_bonding": 3, "is_polar": false, "nearest_neighbours_Å": {"Fe–Ir": 2.57, "Y–Ir": 2.96}, "neighbours": {"Y": "9 Ir (3 at 2.96 and 6 at 3.14 Å), 4 Y (1 at 3.07 and 3 at 3.31 Å) and 3 Fe at 3.20 Å", "Fe": "6 Ir at 2.57 Å and 6 Y at 3.20 Å [icosahedron]", "Ir": "2 Fe at 2.57 Å, 4 Ir at 2.74 Å and 6 Y (2 at 2.96 and 4 at 3.14 Å) [icosahedron]"}, "lowest_mixture_of_other_formulas": [{"formula": "Y3Fe2Ir4", "space_group": "P-1", "share_of_atoms": 0.75, "formation_energy_eV_per_atom": -0.707, "structure_is_by_analogy": true}, {"formula": "YIr2", "space_group": "Fd-3m", "share_of_atoms": 0.25, "formation_energy_eV_per_atom": -0.872, "structure_is_from": "the Materials Project"}], "energy_above_that_mixture_meV_per_atom": -24}, "notes_on_the_results": {"notes": ["Learned potentials relaxed some other structures of this formula and put them higher, and DFT didn't calculate them, so one may still be lower. The nearest is in space group P6_3/mmc, and is estimated to lie about 45 meV per atom higher.", "The relaxed crystal is itself among the listed phases, one built by analogy with a form of Y₂NiIr₃."]}, "run_times": {"relaxation_and_ground_state": ["The learned potential PET-OMat, first guess at the structure, which DFT may not use (6 atoms): 11 s on 4 vCPUs (AMD EPYC).", "r²SCAN single point, 6 runs: from 8 s (6 atoms, 108 k-points, spin-polarised) to 24 s (6 atoms, 1,024 k-points, spin-polarised) on 4 vCPUs (AMD EPYC), summing to 82 s.", "r²SCAN single point, 4 runs (12 atoms, spin-polarised): from 16 s (256 k-points, light settings) to 35 s (500 k-points) on 16 vCPUs (AMD EPYC), summing to 86 s.", "r²SCAN relaxation, 3 runs (spin-polarised): from 8 s (6 atoms, 432 k-points, 5 steps) to 21 s (12 atoms, 192 k-points, 4 steps) on 16 vCPUs (AMD EPYC), summing to 45 s.", "r²SCAN single point with band energies (12 atoms, 500 k-points, bands at 308 k-points, spin-polarised): 58 s on 16 vCPUs (AMD EPYC).", "r²SCAN single point with density of states (12 atoms, 108 k-points, 864-point k-mesh for the density of states, spin-polarised): 18 s on 16 vCPUs (AMD EPYC).", "r²SCAN+SOC single point with density of states (12 atoms, 108 k-points, 864-point k-mesh for the density of states): 5.5 min on 16 vCPUs (AMD EPYC).", "Together these used 2.5 vCPU-hours."]}}